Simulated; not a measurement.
{"formula": "Tl3IBr2", "space_group": "P-3m1", "property": "band gap", "method": {"name": "HSE06, without phonons or spin–orbit coupling, but for the values that name the coupling", "program": "dft", "known_error": "In our tests on ten halides of Tl or Pb, HSE06 without spin–orbit coupling missed the measured gap by 0.3 eV on average, either way."}, "notes": ["The change that spin–orbit coupling makes to the gap is from HSE06 made self-consistent with it.", "In our tests on five halides of Tl or Pb, HSE06's gap with the coupling was 0.4 to 1.0 eV narrower than the measured one."], "values": {"band_gap_eV": 2.64, "gap_type": "direct", "valence_top_at": "A", "conduction_bottom_at": "A", "least_direct_gap_eV": 2.64, "band_gap_with_spin_orbit_eV": 2.33, "least_direct_gap_with_spin_orbit_eV": 2.33}, "structure": {"cell": {"a": 4.773, "c": 11.507}, "sites": [["Tl", "1a", 0, 0, 0], ["Tl", "2d", "1/3", "2/3", 0.3169], ["I", "1b", 0, 0, 0.5], ["Br", "2d", "1/3", "2/3", 0.8411]], "relaxed_in": "r²SCAN+rVV10", "starting_structure": "a guess, made by putting other elements into another crystal's structure, and relaxing or resizing it with learned potentials"}, "ground_state": {"method": "r²SCAN+rVV10", "program": "dft", "energy_above_hull_meV_per_atom": 30, "band_gap_eV": 2.26, "band_gap_with_spin_orbit_eV": 1.96, "magnetic_order": "none"}, "run_times": {"this_property": ["HSE06 single point with band energies, 2 runs (6 atoms): 16 s (36 k-points, bands at 1 k-point) and 27 s (50 k-points, bands at 2 k-points) on 16 vCPUs (Intel Xeon).", "HSE06+SOC single point with band energies (6 atoms, 36 k-points, bands at 1 k-point): 91 s on 16 vCPUs (Intel Xeon).", "Together these used 36 vCPU-minutes."]}}